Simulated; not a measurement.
{"formula": "RhAl2", "space_group": "I4/mmm", "property": "electric field gradients and quadrupole couplings", "method": {"name": "r²SCAN", "program": "dft", "known_error": "In our tests on 74 crystals, 83 quadrupole couplings of various elements lay typically 10% from the measured ones, and within 25% four times in five, though small ones can be far off."}, "notes": ["The gradients are for atoms at rest. Vzz is the tensor's principal value of largest size. A coupling is the size of eQVzz/h, for the isotope's tabulated quadrupole moment Q (Stone, IAEA, INDC(NDS)-0833, 2021)."], "caution": "Some of these results are doubtful; see the notes after them.", "values": {"sites": {"Rh": {"Vzz_1e21_V_per_m2": -3.73, "asymmetry": 0.0}, "Al": {"Vzz_1e21_V_per_m2": -1.13, "asymmetry": 0.0, "Vzz_axis": "along c (along its bonds to Al and Rh)", "isotope": "27Al", "quadrupole_coupling_size_MHz": 3.99, "highest_NQR_line_MHz": 1.2}}}, "structure": {"cell": {"a": 3.174, "c": 8.311}, "sites": [["Rh", "2a", 0, 0, 0], ["Al", "4e", 0, 0, 0.3404]], "relaxed_in": "r²SCAN", "starting_structure": "a calculated one from the Alexandria database"}, "ground_state": {"method": "r²SCAN", "program": "dft", "energy_above_hull_meV_per_atom": 43, "magnetic_order": "none"}, "notes_on_the_results": {"notes": ["By Löwdin's projections, Al's p orbital along the axis of Vzz holds 0.79 electrons, and the two across it 0.71 each on average. These counts move charge from anions to cations, so they compare only between sites with like neighbours, and to about 0.03 electron. In our tests an imbalance of under 0.2 electron followed the gradient poorly.", "At Rh, a coarser mesh of k-points may change the gradient by up to a quarter, or by 0.04 × 10²¹ V/m² where it is small.", "The remaining notes are on the crystal's structure and ground state.", "Another structure of this formula, one from Alexandria in space group Fd-3m, lies 10 meV per atom below the crystal."]}, "run_times": {"this_property": ["r²SCAN single point with electric field gradients (3 atoms, 23,328 k-points): 8 s on 16 vCPUs (AMD EPYC).", "r²SCAN single point with electric field gradients (3 atoms, 9,600 k-points): 10 s on 4 vCPUs (AMD EPYC).", "r²SCAN single point (3 atoms, 5,400 k-points): 14 s on 4 vCPUs (Intel Xeon).", "Together these used 3.7 vCPU-minutes."]}}